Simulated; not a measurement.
{"material": "amorphous SiO₂/largely crystalline HfO₂ with an oxide layer of 75% Na and 25% Ti", "family": "dipole layers between amorphous silica and largely crystalline hafnia", "design": {"dopant": "Ti", "codopant": "Na", "share": 75}, "added_cations_1e14_per_cm2": {"Na": 5.44, "Ti": 1.81}, "method": "Learned potentials made this structure. NEP89 quenched the two films, and PET-MAD relaxed them, and then, with every mass set to 25 u, melted the middle of the stack at 5000 K, held it at 3200 K for 4.5 ps, cooled it to 1400 K in 9 ps and then to 100 K, and relaxed it. r²SCAN at 500 eV (PAW, Γ point, dipole correction) then relaxed it for up to 12 steps, towards 0.12 eV/Å. Atoms tagged 0 stayed where the potentials put them, and those tagged 2 moved as one body. The undoped stacks' and crystalline oxides' values were calculated beforehand in the DFT code, with the same PAW files. A threshold shift is the vacuum step of a blank, which is the same stack with a layer of HfO₂, less this stack's.", "check_against_measurements": "This method missed its check: for six elements, differences between mean shifts were 0.32 V off, where 0.25 was allowed and predicting no change gives 0.44. That supports a large change's direction, and not its size. The other quantities are unchecked. No measured shift was compared for Na. Measured with Ti alone, in other stacks: about +0.25 V for 1 nm of its oxide (Maeng et al., Applied Physics Letters 96, 082905, 2010).", "limits": "There is no silicon channel, gate metal or fixed charge, and the layer was put at the interface by hand. The potentials have no explicit long-range electrostatics. PET-MAD's energies favour large dipoles more than r²SCAN's do, so it probably exaggerates differences between layers. The slab's free faces can set its gap. The melt's height is fixed by an assumed volume for each oxide, which the added thickness mostly repeats.", "note": "This is one small glass. Its step scatters from glass to glass by 0.6 to 1.2 V, depending on the layer, so only the mean of many is a prediction. A state's shares are as the DFT code divides it among the atoms, and another division would give other shares.", "zero_of_the_shifts": "The blank only adds HfO₂ to HfO₂, which should shift nothing, yet its vacuum step lies 0.26 ± 0.05 V from that of the stack with no layer, for an unknown cause. So the zero of these shifts is unsure by about that much, and those from the blank were mostly more negative than the measured ones.", "threshold_shift_of_all_cells_V": {"mean": -1.309, "standard_error": 0.075, "cells": 128, "mean_from_the_stack_with_no_layer": -1.045}, "r2SCAN": {"vacuum_step_hafnia_less_silica_eV": 0.55, "slab_gap_eV": 3.193, "highest_filled_state_shares": {"O": 0.95, "Si": 0.0, "Hf": 0.04, "Na": 0.0, "Ti": 0.0}, "lowest_empty_state_shares": {"O": 0.2, "Si": 0.02, "Hf": 0.0, "Na": 0.01, "Ti": 0.76}, "threshold_shift_V": -1.525, "largest_force_left_eV_per_angstrom": 0.183, "dopants": {"Na": {"effective_coordination_number": 3.76, "oxygen_bond_angstrom": 2.357, "share_of_its_oxygens_on_Si": 0.5, "share_of_its_oxygens_on_Hf": 0.58}, "Ti": {"effective_coordination_number": 4.09, "oxygen_bond_angstrom": 1.846, "share_of_its_oxygens_on_Si": 0.56, "share_of_its_oxygens_on_Hf": 0.33}}, "Si_O_Si_bridges": 42, "oxygens_on_one_Si": 12, "O_O_bonds": 0}, "structure_from_the_learned_potentials": {"cell_angstrom": [10.5, 10.5, 29.0], "elements": "O O O O O O Si O Si Si Si O O O O O Si Si Si O O O O O O Si Si Si O O O Si O O O O Si O O O O Si O O O O Si Si O O Si Si O O Si O O O O O Si Si Si Si O O O Si O O O Si O O Hf O O Hf O Hf O O O Hf O Hf O O O O Hf O Hf Hf Hf Hf O O O O O O Hf O O O Hf O Hf O O O O Hf O O Hf Hf O O O Hf O O Hf O Hf O O O Hf Hf O O O Hf Hf O O O O Hf O O Na O Na O Na O Na O Na Ti O O O Na Ti", "tags": "101110011011010001010010011000100001011110010000100011110011111001010101211122122221221112212111211211222111121122221212211221122111221221112221111111111111111", "positions_angstrom": [[8.124, 2.679, 10.189], [5.072, 6.774, 6.761], [6.003, 5.981, 10.73], [8.452, 4.592, 12.234], [2.207, 6.914, 12.56], [7.881, 7.636, 6.424], [1.552, 8.604, 6.766], [6.298, 8.613, 11.11], [3.146, 6.153, 9.843], [4.148, 9.952, 6.599], [10.143, 9.169, 11.436], [4.15, 7.488, 9.92], [2.979, 3.093, 6.668], [6.327, 0.606, 12.122], [3.766, 5.393, 8.491], [9.77, 1.144, 8.856], [4.413, 2.364, 6.9], [2.626, 6.189, 16.535], [8.202, 1.289, 9.259], [3.507, 5.058, 10.968], [1.189, 4.68, 8.25], [5.832, 3.13, 6.592], [7.085, 9.631, 14.317], [2.469, 7.542, 7.631], [9.342, 5.638, 5.703], [0.639, 7.279, 12.506], [7.152, 9.985, 11.331], [9.357, 4.074, 6.149], [6.7, 7.83, 8.615], [0.802, 9.751, 7.63], [1.547, 6.424, 9.881], [0.252, 5.694, 9.111], [4.373, 0.968, 6.051], [9.897, 6.681, 8.11], [2.63, 5.498, 6.168], [7.996, 7.174, 13.173], [3.447, 0.871, 9.053], [8.696, 9.747, 11.813], [0.524, 9.96, 10.314], [5.419, 3.575, 11.743], [10.363, 6.154, 13.344], [7.42, 2.819, 6.872], [1.883, 1.278, 8.87], [4.593, 5.934, 13.109], [0.444, 3.66, 6.061], [4.423, 2.023, 8.488], [1.805, 4.212, 6.793], [0.62, 0.262, 8.869], [10.195, 7.553, 11.143], [3.784, 10.035, 8.191], [9.432, 7.019, 6.57], [6.34, 7.835, 7.038], [8.422, 5.228, 14.872], [9.766, 4.853, 10.046], [5.809, 7.502, 10.05], [10.377, 2.744, 11.666], [8.34, 2.939, 5.463], [7.462, 1.465, 7.805], [2.478, 4.484, 13.85], [3.799, 0.818, 10.632], [4.954, 5.128, 11.758], [8.776, 5.728, 13.378], [3.007, 5.942, 13.684], [3.541, 6.37, 7.216], [8.438, 3.956, 7.547], [7.414, 0.034, 9.818], [2.795, 9.296, 5.894], [9.261, 3.652, 11.091], [5.598, 9.187, 6.474], [0.58, 8.952, 12.801], [0.24, 7.899, 6.027], [7.519, 8.086, 14.448], [7.824, 2.985, 21.518], [3.303, 7.191, 17.65], [2.29, 6.602, 19.452], [6.49, 4.646, 19.472], [7.823, 9.986, 21.519], [3.985, 1.231, 22.016], [1.16, 1.333, 19.632], [1.319, 6.48, 23.111], [7.867, 1.233, 23.476], [10.351, 6.482, 21.717], [10.35, 2.982, 21.719], [7.599, 2.908, 19.406], [2.614, 4.731, 23.487], [1.32, 2.98, 23.111], [3.805, 8.112, 19.897], [6.471, 1.071, 19.77], [9.005, 1.234, 19.78], [7.867, 4.732, 23.474], [6.574, 2.979, 23.105], [1.224, 8.227, 19.438], [9.237, 4.731, 22.003], [2.314, 3.011, 19.347], [5.062, 4.383, 17.937], [7.727, 9.872, 19.467], [0.173, 1.23, 23.532], [8.648, 6.078, 17.662], [6.263, 4.544, 16.236], [5.427, 1.23, 23.537], [6.03, 6.542, 17.827], [6.24, 2.644, 17.846], [1.32, 9.979, 23.112], [0.173, 4.732, 23.533], [2.573, 6.484, 21.53], [3.746, 2.672, 17.885], [7.955, 10.134, 16.155], [9.009, 4.797, 19.886], [5.0, 1.114, 18.414], [10.35, 9.98, 21.72], [8.962, 9.951, 17.915], [3.687, 1.236, 19.935], [5.098, 9.98, 21.724], [6.574, 6.479, 23.105], [2.614, 1.234, 23.488], [5.426, 8.229, 23.536], [4.96, 8.305, 18.238], [9.237, 1.231, 22.004], [0.931, 3.049, 17.729], [2.572, 2.985, 21.528], [7.824, 6.484, 21.518], [7.582, 6.473, 19.417], [6.367, 7.219, 15.212], [2.615, 8.233, 23.485], [3.986, 8.23, 22.014], [8.869, 8.128, 19.898], [10.225, 4.697, 18.193], [5.427, 4.73, 23.536], [7.866, 8.232, 23.473], [6.345, 10.006, 17.544], [2.145, 10.047, 19.28], [10.211, 1.259, 17.987], [0.172, 8.229, 23.533], [5.098, 2.98, 21.724], [1.133, 6.065, 17.234], [6.574, 9.979, 23.106], [9.238, 8.23, 22.003], [8.925, 3.134, 17.899], [3.795, 9.989, 17.989], [6.412, 8.288, 19.606], [5.098, 6.479, 21.722], [3.985, 4.73, 22.015], [2.572, 9.986, 21.529], [1.171, 4.831, 19.608], [10.319, 8.171, 17.516], [3.503, 4.868, 16.667], [6.411, 4.061, 9.487], [3.74, 4.763, 19.657], [2.496, 10.257, 12.412], [8.675, 8.282, 15.644], [1.874, 3.344, 12.141], [1.06, 10.347, 17.622], [2.809, 3.046, 15.515], [4.868, 1.735, 11.958], [3.762, 1.609, 13.218], [9.105, 1.18, 16.06], [2.783, 6.837, 15.056], [8.012, 3.091, 15.672], [7.242, 5.977, 16.244]]}, "structure_after_r2SCAN": {"cell_angstrom": [10.5, 10.5, 29.0], "elements": "O O O O O O Si O Si Si Si O O O O O Si Si Si O O O O O O Si Si Si O O O Si O O O O Si O O O O Si O O O O Si Si O O Si Si O O Si O O O O O Si Si Si Si O O O Si O O O Si O O Hf O O Hf O Hf O O O Hf O Hf O O O O Hf O Hf Hf Hf Hf O O O O O O Hf O O O Hf O Hf O O O O Hf O O Hf Hf O O O Hf O O Hf O Hf O O O Hf Hf O O O Hf Hf O O O O Hf O O Na O Na O Na O Na O Na Ti O O O Na Ti", "tags": "101110011011010001010010011000100001011110010000100011110011111001010101211122122221221112212111211211222111121122221212211221122111221221112221111111111111111", "positions_angstrom": [[8.172, 2.669, 10.158], [5.072, 6.774, 6.761], [6.042, 5.895, 10.677], [8.603, 4.348, 12.168], [2.329, 6.828, 12.618], [7.881, 7.636, 6.424], [1.552, 8.604, 6.766], [6.399, 8.517, 11.113], [3.177, 6.096, 9.864], [4.148, 9.952, 6.599], [10.252, 9.111, 11.445], [4.172, 7.443, 9.958], [2.979, 3.093, 6.668], [6.388, 0.457, 12.179], [3.766, 5.393, 8.491], [9.77, 1.144, 8.856], [4.413, 2.364, 6.9], [3.069, 5.655, 16.47], [8.202, 1.289, 9.259], [3.556, 4.959, 10.926], [1.189, 4.68, 8.25], [5.832, 3.13, 6.592], [7.208, 9.212, 14.38], [2.469, 7.542, 7.631], [9.342, 5.638, 5.703], [0.756, 7.169, 12.46], [7.244, 9.892, 11.348], [9.357, 4.074, 6.149], [6.7, 7.83, 8.615], [0.802, 9.751, 7.63], [1.574, 6.373, 9.888], [0.252, 5.694, 9.111], [4.373, 0.968, 6.051], [9.897, 6.681, 8.11], [2.63, 5.498, 6.168], [8.034, 6.8, 13.111], [3.447, 0.871, 9.053], [8.784, 9.646, 11.827], [0.53, 9.912, 10.273], [5.422, 3.384, 11.742], [10.505, 5.971, 13.2], [7.42, 2.819, 6.872], [1.883, 1.278, 8.87], [4.698, 5.751, 13.037], [0.444, 3.66, 6.061], [4.423, 2.023, 8.488], [1.805, 4.212, 6.793], [0.62, 0.262, 8.869], [10.285, 7.499, 11.118], [3.784, 10.035, 8.191], [9.432, 7.019, 6.57], [6.34, 7.835, 7.038], [8.769, 4.836, 14.777], [9.736, 4.818, 9.984], [5.82, 7.445, 10.069], [10.574, 2.589, 11.401], [8.34, 2.939, 5.463], [7.462, 1.465, 7.805], [2.567, 4.246, 13.72], [3.848, 0.79, 10.614], [5.017, 4.94, 11.677], [8.956, 5.454, 13.316], [3.126, 5.701, 13.612], [3.541, 6.37, 7.216], [8.438, 3.956, 7.547], [7.465, 0.017, 9.854], [2.795, 9.296, 5.894], [9.404, 3.502, 11.004], [5.598, 9.187, 6.474], [0.69, 8.837, 12.806], [0.24, 7.899, 6.027], [7.67, 7.675, 14.45], [8.329, 2.345, 21.421], [3.766, 6.617, 17.585], [2.778, 5.977, 19.389], [6.973, 3.988, 19.375], [8.328, 9.346, 21.422], [4.49, 0.591, 21.918], [1.65, 0.703, 19.518], [1.824, 5.84, 23.014], [8.372, 0.593, 23.378], [10.856, 5.842, 21.62], [10.856, 2.342, 21.622], [8.081, 2.266, 19.316], [3.119, 4.091, 23.39], [1.825, 2.34, 23.014], [4.306, 7.498, 19.8], [6.954, 0.456, 19.683], [9.505, 0.598, 19.68], [8.372, 4.093, 23.377], [7.079, 2.34, 23.008], [1.724, 7.608, 19.366], [9.742, 4.091, 21.906], [2.805, 2.39, 19.258], [5.534, 3.763, 17.844], [8.221, 9.246, 19.373], [0.678, 0.591, 23.434], [9.092, 5.477, 17.563], [6.738, 3.959, 16.149], [5.932, 0.59, 23.439], [6.463, 5.883, 17.817], [6.734, 2.017, 17.726], [1.825, 9.34, 23.014], [0.678, 4.092, 23.436], [3.078, 5.844, 21.432], [4.224, 2.081, 17.776], [8.405, 9.661, 16.079], [9.496, 4.182, 19.789], [5.492, 0.5, 18.318], [10.855, 9.34, 21.623], [9.438, 9.376, 17.785], [4.173, 0.611, 19.825], [5.603, 9.341, 21.626], [7.079, 5.84, 23.007], [3.119, 0.594, 23.391], [5.932, 7.59, 23.439], [5.455, 7.698, 18.145], [9.742, 0.591, 21.906], [1.433, 2.443, 17.617], [3.077, 2.345, 21.431], [8.33, 5.844, 21.421], [8.049, 5.845, 19.351], [6.654, 6.77, 15.342], [3.12, 7.593, 23.388], [4.491, 7.59, 21.917], [9.364, 7.5, 19.77], [10.706, 4.077, 18.122], [5.932, 4.09, 23.439], [8.371, 7.592, 23.376], [6.828, 9.408, 17.495], [2.658, 9.414, 19.184], [10.73, 0.643, 17.908], [0.678, 7.589, 23.436], [5.603, 2.34, 21.626], [1.591, 5.448, 17.167], [7.079, 9.339, 23.008], [9.743, 7.59, 21.906], [9.424, 2.511, 17.819], [4.282, 9.375, 17.878], [6.905, 7.671, 19.51], [5.603, 5.84, 21.625], [4.49, 4.09, 21.918], [3.077, 9.347, 21.432], [1.656, 4.195, 19.526], [10.783, 7.576, 17.533], [4.001, 4.361, 16.49], [7.474, 4.775, 9.451], [4.221, 4.148, 19.538], [2.798, 9.552, 13.717], [9.018, 7.839, 15.416], [1.978, 2.768, 12.282], [1.565, 9.714, 17.506], [3.111, 2.639, 15.411], [4.895, 1.546, 12.0], [3.823, 1.321, 13.303], [9.635, 0.628, 15.92], [3.058, 6.478, 15.057], [8.509, 2.574, 15.65], [7.631, 5.443, 16.226]]}, "run_times": ["melt and quench of 2 cells with the learned potential PET-MAD, 64 runs (159 atoms): 2,550 to 6,234 s each on 4 vCPUs (AMD EPYC, Intel Xeon).", "r²SCAN relaxation, 128 runs (159 atoms): 99 to 938 s each on 16 vCPUs (AMD EPYC, Intel Xeon).", "HSE06 single point, 4 runs (159 atoms): 542 to 815 s each on 16 vCPUs (AMD EPYC, Intel Xeon)."]}